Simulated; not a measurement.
{"formula": "Ag2MoI4O14", "space_group": "C2/c", "property": "relaxed structure and ground state", "method": {"name": "optB86b-vdW", "program": "VASP 6.6.1", "in_general": "The crystal is relaxed with density functional theory in VASP, a plane-wave PAW code, using optB86b-vdW, a nonlocal van der Waals functional, with spin. DFT starts from a learned potential's guess (PET-MAD or PET-OMat) where that lies near the starting structure, and from the starting structure too where the guess goes far. A few collinear magnetic orders are tried wherever a moment survives, and the relaxation keeps the starting symmetry unless such an order lowers it. All this is at 0 K, for perfectly ordered crystals, without zero-point energy, spin–orbit coupling or a Hubbard U. VASP gives the energies, forces and stresses, and our own optimiser moves the atoms and the cell, with the stress corrected for the finite cutoff."}, "values": {"volume_Å3_per_atom": 14.36, "density_g_per_cm3": 5.74, "formation_energy_eV_per_atom": -0.696, "band_gap_eV": 1.66, "least_direct_gap_eV": 1.79, "magnetic_order": "none"}, "structure": {"cell": {"a": 12.378, "b": 5.673, "c": 17.396, "beta": 98.97}, "sites": [["Ag", "8f", 0.1737, -0.0031, 0.4624], ["Mo", "4e", 0, 0.9321, 0.25], ["I", "8f", 0.0449, 0.4204, 0.5901], ["I", "8f", 0.2154, 0.5058, 0.8252], ["O", "8f", 0.0157, 0.1454, 0.8595], ["O", "8f", 0.0485, 0.3027, 0.9988], ["O", "8f", 0.1127, 0.1194, 0.2539], ["O", "8f", 0.1157, 0.3649, 0.7458], ["O", "8f", 0.1199, 0.3925, 0.3901], ["O", "8f", 0.1663, 0.2537, 0.5695], ["O", "8f", 0.233, 0.2592, 0.1218]], "relaxed_in": "optB86b-vdW", "starting_structure": "a measured one from the Crystallography Open Database", "before_relaxation": {"space_group": "C2/c", "cell": {"a": 12.629, "b": 5.703, "c": 17.521, "beta": 99.78}, "sites": [["Ag", "8f", 0.1768, 0.0036, 0.461], ["Mo", "4e", 0, 0.9341, 0.25], ["I", "8f", 0.0413, 0.3962, 0.5886], ["I", "8f", 0.213, 0.4908, 0.8254], ["O", "8f", 0.0134, 0.1367, 0.8604], ["O", "8f", 0.0485, 0.3008, 0.9992], ["O", "8f", 0.1087, 0.1181, 0.2569], ["O", "8f", 0.1119, 0.3606, 0.7482], ["O", "8f", 0.127, 0.4086, 0.3911], ["O", "8f", 0.1612, 0.2468, 0.571], ["O", "8f", 0.2321, 0.2707, 0.1258]]}}, "measured": ["Measured at an unlisted temperature: a = 12.629 Å, b = 5.703 Å, c = 17.521 Å and β = 99.78° (Sun et al., Dalton Transactions, 2009; COD 7024506). The relaxed volume is 3.0% smaller. In the measured cell, the relaxed fractional coordinates put every atom within 0.15 Å of its measured place. One I atom's 3 nearest O in the measured crystal lie at a mean of 1.85 Å, and in the relaxed one the same atoms lie at a mean of 1.92 Å. Either the calculation or the measurement may be at fault, since published coordinates are often much less sure than the cell."], "notes_on_the_results": {"notes": ["Relaxed Ag₂MoI₄O₁₄: space group C2/c, 42 atoms in the primitive cell, 14.36 Å³ per atom, 5.74 g/cm³", "Neighbours: Ag has 6 O at 2.38 to 2.61 Å [distorted AgO₆ trigonal prism; 1 more O at 3.11 Å]. Mo has 6 O (2 at 1.75, 2 at 1.94 and 2 at 2.22 Å) [MoO₆ octahedron, uneven bonds, angles 76 to 105°]. I1 has 5 O (3 at 1.86 to 1.99 and 2 at 2.24 to 2.37 Å). I2 has 3 O (1 at 1.83, 1 at 1.85 and 1 at 1.88 Å) [IO₃ trigonal pyramid]. O1 has 1 Mo at 1.94 Å, 1 I at 1.99 Å (Mo–O–I 129°) and 1 Ag at 2.57 Å. O2 and O5 have 2 I (1 at 1.85 to 1.90 and 1 at 2.24 to 2.37 Å) and 1 Ag at 2.45 to 2.61 Å. O3 has 1 Mo at 1.75 Å. O4 has 1 I at 1.88 Å and 1 Mo at 2.22 Å (I–O–Mo 131°). O6 has 1 I at 1.86 Å and 2 Ag at 2.38 and 2.56 Å. O7 has 1 I at 1.83 Å and 1 Ag at 2.41 Å (I–O–Ag 127°). The shortest Ag–Ag distance is 3.51 Å and Ag–Mo 3.99 Å.", "Formation energy: −0.696 eV per atom, from fcc Ag (space group Fm-3m), bcc Mo (space group Im-3m), solid I₂ (space group Cmce) and O₂ molecules.", "Magnetism: no moments survive from a start with parallel spins.", "Band gap (optB86b-vdW): 1.66 eV, indirect, from the zone-boundary point k = (1, 0, 0) to a point near k = (0, 0.43, 0). The least direct gap is 1.79 eV, at a point near k = (0, 0.43, 0). Here k is in the reciprocal axes of the conventional cell."]}, "run_times": {"this_calculation": ["The learned potential PET-MAD, first guess at the structure, which DFT may not use (42 atoms): 20 s on 4 vCPUs (AMD EPYC).", "VASP, optB86b-vdW single point (42 atoms, 12 k-points, spin-polarised, light settings): 5.6 min on 32 vCPUs (AMD EPYC).", "The learned potential PET-OMat, finite-difference Hessian to precondition DFT's relaxation, 2 runs (42 atoms): 12 to 18 s each on 4 vCPUs (Intel Xeon).", "VASP, optB86b-vdW relaxation, 2 runs (42 atoms): 15 min (12 k-points, 7 steps) and 29 min (48 k-points, 3 steps) on 32 vCPUs (AMD EPYC).", "VASP, optB86b-vdW single point with band energies (42 atoms, 15 k-points, bands at 93 k-points): 16 min on 32 vCPUs (AMD EPYC).", "Together these used 35 vCPU-hours."]}}